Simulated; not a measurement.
{"formula": "SrZnF4", "space_group": "P2_1/c", "property": "band gap under pressure", "method": {"name": "r²SCAN, from cells of slightly less and more volume with the shape and atoms relaxed, at 0 K", "program": "dft", "known_error": "In our tests of r²SCAN on nine mostly stiff crystals without moments, the gap's dE/d ln V was on average 1.0 eV from the measured one and its dE/dP 7 meV per GPa, though a soft crystal's error per GPa can be many times that."}, "notes": ["The remaining notes are on the crystal's structure and ground state.", "The gap of a halide in r²SCAN is typically 25 to 35% too narrow, by our tests."], "caution": "The crystal's structure or ground state is in some doubt; see the notes after the results.", "values": {"gap_slope_with_pressure_meV_per_GPa": 27.6, "gap_slope_with_log_volume_eV": -2.18, "least_direct_gap_slope_with_log_volume_eV": -3.03, "hydrostatic_bulk_modulus_GPa": 79.2}, "structure": {"cell": {"a": 5.372, "b": 5.622, "c": 5.48, "beta": 94.97}, "sites": [["Sr", "2a", 0, 0, 0], ["Zn", "2d", 0.5, 0, 0.5], ["F", "4e", 0.1862, 0.1418, 0.3931], ["F", "4e", 0.3426, 0.7027, 0.2697]], "relaxed_in": "r²SCAN", "starting_structure": "a calculated one from the Alexandria database"}, "ground_state": {"method": "r²SCAN", "program": "dft", "energy_above_hull_meV_per_atom": 52, "band_gap_eV": 5.41, "magnetic_order": "none"}, "notes_on_the_results": {"notes": ["With 2% less and more volume (steps of 0.02 in ln V), and the shape and atoms relaxed, the pressure changes by +1.66 and −1.51 GPa, which is a bulk modulus of 79.2 GPa. Each 1% of volume changes a by 0.37%, b by 0.14% and c by 0.50%, and the angles too.", "The r²SCAN gap changes by +44 meV when squeezed and by −43 meV when stretched, so dE/d ln V is −2.18 eV and dE/dP is 27.6 meV per GPa.", "The least direct gap changes by +60 meV when squeezed and by −61 meV when stretched, so its dE/d ln V is −3.03 eV and its dE/dP is 38.3 meV per GPa.", "The remaining notes are on the crystal's structure and ground state.", "Another structure of this formula, one built by analogy with a form of BaZnF₄, in space group Cmc2_1, lies 37 meV per atom below the crystal.", "Another structure of this formula, a measured one (COD 1529059) in space group I4_1/a, lies 35 meV per atom below the crystal."]}, "run_times": {"this_property": ["r²SCAN relaxation in a fixed cell, 7 runs (12 atoms, 224 k-points): from 8 s (1 step) to 30 s (4 steps) on 16 vCPUs (Intel Xeon), summing to 2.1 min.", "r²SCAN single point with band energies, 3 runs (12 atoms): from 14 s (54 k-points, bands at 71 k-points) to 24 s (54 k-points, bands at 81 k-points) on 4 vCPUs (Intel Xeon), summing to 61 s.", "Together these used 38 vCPU-minutes."]}}